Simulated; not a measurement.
{"film": "amorphous In–Ga–Zn oxide (In:Ga:Zn = 2:1:2)", "defect": "one added H", "method": "Plane-wave PAW DFT in VASP 6.6.1, with the potentials In_d, Ga_d_GW, Zn, O and H, at 450 eV, in a periodic amorphous cell of about 72 metal atoms, made self-consistent at the one k-point (¼, ¼, ¼). Each run begins with a rough one in PBEsol, which in a charged cell gives a BRMIX warning, as it starts from neutral atoms. Every run is a single point at a structure that r²SCAN relaxed in our DFT code, in a cell that a learned potential had quenched. A defect's structure is a minimum from a search about one site. It needn't be the lowest there, nor its charge the stable one. The cell has one defect for about 100 O, and a uniform background cancels any charge. Its O are matched to the perfect film's by the least movement, which also names any vacant site, and a distance from the defect is from the nearest of that site and its H. r²SCAN and LAK are meta-GGAs, and HSE06 is a screened hybrid. A quadrupole coupling, as NMR sees it, is C_Q = eQV_zz/h, where V_zz is the largest principal value in size of the electric field gradient at the nucleus, with the atoms at rest and no spin. η is that tensor's asymmetry, from 0 to 1, and near 1 the sign of C_Q means little. Q is 2.85783 for ²H, −25.58 for ¹⁷O, 772 for ¹¹⁵In, 107 for ⁷¹Ga and 122 for ⁶⁷Zn, in mb (Pyykkö, Mol. Phys. 116, 1328, 2018), the last good to 8%. The cores are frozen, so their polarisation is left out. The atoms described are any H, any hydroxyl's O, the nearest metal to any H on metal and, where electrons are trapped, the nearby metal or pair of metals whose spheres gain most s electrons in r²SCAN. Beside an H, those must also match the metals that hold the electrons in our DFT code. If that leaves no O or no metal, the most changed one is added, which is that within 4 Å whose 1s level the defect moves most, up or down. In, Ga and Zn count as bonded to O within 2.65, 2.35 and 2.5 Å, and to H within 2.45, 2.2 and 2.25, and H to O within 1.3.", "film's_making": "The film is modelled by 7 cubic, periodic and stoichiometric cells of 161 atoms, with no surface and no hydrogen of their own. A learned potential cooled each from a melt, at 10 K/ps from 1,900 to 700 K, at no pressure. 1 more of this film's cells was dropped for beginning to crystallise. r²SCAN relaxed the cells to zero pressure, though a cube keeps a shear stress of about 1 GPa, and aged them: it put a vacancy (neutral, and +2) or a proton at each O, or a hydride beside each metal atom, relaxed, undid that and relaxed again, and kept any form that was over 0.04 eV lower with no O–O or metal–metal bond. A wider search can still find lower ones. A sputtered or ALD film isn't made so, and its structure may differ.", "known_errors": "Against PySCF's r²SCAN with all electrons in 11 small molecules, the gradients at In, Ga and Zn were on average 10 to 12% too small with the usual potentials, and 2 to 4% with semicore ones, which free the next s and p shells. With either they were about 4% too small at O, and 3% too large at H. In four cells of amorphous InGaZnO₄, semicore potentials raised In's by 10%, Ga's by 9% and Zn's by 4%. No value here is corrected for that. In five defects' cells with the usual potentials, a cutoff of 600 eV or four k-points moved an element's in r²SCAN by under 1% on average. No larger cell was tried, and no second code has repeated a film.", "lab_check": "Against seven measured couplings of Zn, Ga and O in crystalline oxides and hydroxides, r²SCAN's median miss was 20%, which misses our bar of 15%, LAK's 20% and HSE06's 18%. r²SCAN's were 20 to 26% too small at three Ga, 43% at the one Zn, and up to 17% too large at three O. With semicore potentials, which we tried afterwards, its median miss was 18%. We found none at In or H, or in a film.", "series": "Quadrupole couplings: added H atoms in amorphous In–Ga–Zn oxide (In:Ga:Zn = 2:1:2)", "cell": {"name": "cell 2, site 106", "atoms_with_no_defect": "In28 Ga14 Zn28 O91", "side_Å": 12.71, "film's_density_g/cm³": 6.03}, "charge": "+1", "hydrogen_is": "a hydroxyl", "atoms_within_4_Å_of_the_defect_or_described_below,_by_their_numbers_in_this_cell,_xyz_in_Å": "H 161: 0.00 0.00 0.00; O 153: -0.66 0.17 0.69; O 159: 1.64 1.42 0.20; O 115: -0.12 -1.88 -1.27; Ga 29: 0.68 1.23 1.81; Zn 62: -1.54 -1.75 0.41; Ga 38: -1.98 1.42 -0.30; O 106: -1.96 0.16 -1.71; O 157: 1.50 -1.87 1.32; Ga 30: -0.79 -0.85 -2.69; O 127: -0.81 2.83 -0.50; In 2: 1.72 -2.75 -0.58; O 156: 0.45 -0.12 3.31; O 143: 2.71 -1.14 -1.61; Zn 64: 3.33 0.51 -0.26; Ga 36: 0.42 -1.92 2.84; Zn 45: 2.14 0.21 -2.84; O 134: -2.85 1.62 1.45; O 94: -1.14 -2.67 2.20; O 144: 0.31 0.24 -3.71; O 75: -0.07 2.86 2.42; O 135: -3.56 -1.28 0.30; In 25: 1.99 3.19 -0.85; O 149: 2.32 1.68 2.73", "about_this_form": ["A wider search in r²SCAN has since found a lower form at this site and charge.", "The film doesn't go back once this defect is undone, so its changes include a lasting rearrangement."], "nuclei": [{"nucleus": "²H of atom 161", "is": "a hydroxyl's H", "neighbours_(and_how_many_O_each_metal_has)": "nearest O at 0.974 and 2.18 Å; its O has Ga at 2.04 Å (5 O), Ga at 2.07 Å (5 O), Zn at 2.13 Å (5 O)", "C_Q_MHz": {"r²SCAN": 0.272, "LAK": 0.271, "HSE06": 0.274}, "η": {"r²SCAN": 0.04, "LAK": 0.04, "HSE06": 0.04}}, {"nucleus": "¹⁷O of atom 153", "is": "a hydroxyl's O", "neighbours_(and_how_many_O_each_metal_has)": "Ga at 2.04 Å (5 O), Ga at 2.07 Å (5 O), Zn at 2.13 Å (5 O); H at 0.974 Å", "from_the_defect_Å": 0.97, "in_the_perfect_film": "Ga at 1.87 Å (4 O), Ga at 1.98 Å (5 O), Zn at 2.05 Å (5 O)", "moved_from_there_Å": 0.62, "in_the_perfect_film_in_r²SCAN": {"C_Q_MHz": 4.4, "η": 0.28}, "C_Q_MHz": {"r²SCAN": -4.94, "LAK": -5.3, "HSE06": -4.94}, "η": {"r²SCAN": 0.6, "LAK": 0.53, "HSE06": 0.61}}, {"nucleus": "¹¹⁵In of atom 25", "is": "the most changed metal within 4 Å", "neighbours": "O at 2.08, 2.12, 2.14, 2.21 and 2.28 Å; nearest metal Zn at 3.05 Å", "from_the_defect_Å": 3.85, "in_the_perfect_film": "O at 2.10, 2.13, 2.15, 2.22 and 2.28 Å; nearest metal Zn at 3.02 Å", "moved_from_there_Å": 0.03, "in_the_perfect_film_in_r²SCAN": {"C_Q_MHz": -175, "η": 0.74}, "C_Q_MHz": {"r²SCAN": -159, "LAK": -157, "HSE06": -171}, "η": {"r²SCAN": 0.75, "LAK": 0.75, "HSE06": 0.77}}], "other_atoms_within_4_Å": {"columns": "the atom (and its neighbours), its distance from the defect in Å, C_Q in MHz in the perfect film in r²SCAN, the same here in r²SCAN, LAK and HSE06, and η here in r²SCAN", "rows": ["O 159 (InGaZn) 2.18 5.58 5.09 4.79 5.31 0.59", "O 115 (In2GaZn) 2.27 -2.41 -2.35 -2.19 -2.45 0.41", "Ga 29 (5 O) 2.29 13.7 -10.0 -10.2 -10.5 0.78", "Zn 62 (5 O) 2.37 -17.9 -10.9 -11.1 -11.0 0.41", "Ga 38 (5 O, was 4 O) 2.46 22.1 8.2 8.4 8.5 0.61", "O 106 (Ga2Zn) 2.61 4.73 5.22 4.99 5.33 0.71", "O 157 (InGaZn) 2.74 4.30 4.53 4.22 4.73 0.53", "Ga 30 (4 O) 2.93 12.0 14.0 14.0 14.5 0.33", "O 127 (InGaZn) 2.99 -3.37 -3.10 -2.92 -3.27 0.94", "In 2 (5 O) 3.29 185 186 184 197 0.71", "O 156 (InGa3) 3.34 -2.01 -2.29 -2.21 -2.32 0.38", "O 143 (In2Zn2) 3.35 -2.72 -2.54 -2.27 -2.67 0.64", "Zn 64 (5 O) 3.38 -21.0 -19.0 -19.4 -19.7 0.82", "Ga 36 (4 O) 3.46 10.0 -10.1 -10.2 -10.5 0.69", "Zn 45 (4 O) 3.56 26.0 25.3 25.6 25.7 0.43", "O 134 (In2GaZn, was In2Zn2) 3.59 3.15 3.58 3.35 3.75 0.15", "O 94 (InGaZn2) 3.64 -1.37 -1.56 -1.48 -1.65 0.17", "O 144 (InGa2Zn) 3.73 3.02 3.30 3.03 3.49 0.52", "O 75 (In2Ga, was In3Ga) 3.75 2.74 3.12 2.94 3.32 0.52", "O 135 (In2Zn2) 3.79 -3.10 -2.38 -2.10 -2.56 0.14", "O 149 (In2GaZn) 3.96 -1.32 -1.44 -1.40 -1.42 0.17"]}, "run_times": ["r²SCAN ground state, with core levels and field gradients, in VASP, 2 runs (161 to 162 atoms): 604 to 639 s each on 16 vCPUs (AMD EPYC).", "LAK ground state, with core levels and field gradients, in VASP (162 atoms): 726 s on 16 vCPUs (Intel Xeon).", "HSE06 ground state, with core levels and field gradients, in VASP (162 atoms): 3,835 s on 16 vCPUs (AMD EPYC)."]}